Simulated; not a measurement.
{"step": "HCOOH* → CHOH* + O*", "covered_by": "tmm*, 3 in the cell, or 2.9 a nm²", "abbreviations": {"tmm": "trimethylenemethane, C4H6"}, "face": "Ru(0001)", "about": "Part of a network of reactions for the thermal atomic layer deposition of Ru on itself. The slab was cut from the crystal at rev-vdW-DF2's lattice (a = 2.711, c = 4.276 Å), and is 6.4 Å thick, with its lowest 50% of atoms held. In rev-vdW-DF2's tests of this slab with Cl, CO and an adatom, a finer k-mesh than the energies' moved an energy of adsorption by up to 0.01 eV (0.5%), a wider cell (where the site was the same) by 0.01 eV (0.6%), and more held layers by 0.07 eV (3.3%), where the percentages are of those energies' mean size.", "method": "Plane-wave PAW DFT in our DFT code. rev-vdW-DF2 made the structures and vibrations, from starts that learned potentials proposed, and r²SCAN+rVV10, optB88-vdW and RPBE are single points on those structures. optB88-vdW is close kin to rev-vdW-DF2, so their agreement shows little. RPBE has no dispersion, so it binds large fragments too weakly, to the slab and to each other. A star marks what is adsorbed. Energies are electronic, with no zero-point energy unless they say so. PET-MAD ran with D3 dispersion. The slab is Ru64, with its lowest 32 atoms held, in a cell of 1.02 nm² by 22.5 Å, with a dipole correction. Its k-mesh is 2×2 shifted for structures and 3×3 shifted for energies, which are extrapolated from a Gaussian smearing of 0.2 eV. Each energy had a search for lower electronic states. rev-vdW-DF2's also tested for a magnet, and the other methods have spin only where it found one. In a bond or a structure the slab's atoms are marked (s) and the layer's (l), and z is from the slab's highest atom under the layer alone. Atoms count as bonded within 1.22 times the sum of their covalent radii plus 0.1 Å, and hollows of different stacking aren't told apart. Wavenumbers are with the slab held still, so by the reduced mass the stretch of a bond to one of its atoms is too low, by up to about half where that atom is much the lighter. The layer is held still too, so the stretch of a heavy atom's bond to one of its light atoms can be several times too low. The layer's copies are spectators, and whatever the equation names is added to them. Every structure has that same count, which stay whole on the slab but are arranged anew, and its energy is taken against the layer alone, as its own search arranged it, which needn't be the lowest way. What is added can squeeze the spectators into the rest of a small cell, which can cost more than on a wide face at this coverage. Only a metal atom that is added, bare or in a complex, may bond to spectators, and not if one of its ligands is their like. Any other bond to one counts as another species, and so as another step. Whether such a layer would form, or last at a process's temperature, isn't tested here. Each reactant and product is at its lowest found, in a cell of its own with the whole layer.", "the_layer_alone_in_rev-vdW-DF2": {"copies_by_their_bonds": {"C to 1 Ru (×3)": 2, "C to 1 Ru (×4)": 1}}, "search": "The learned potential PET-MAD began 18 scans and 40 guesses with the bonds half made, tried tops in 64 further arrangements of the spectators, and refined the lowest. DFT tried 3 of its lowest paths, and a lower one may exist. Moves between sites, of the spectators too, are taken to be faster than the step.", "known_errors": ["Against 15 barriers of small molecules on Ru, Rh, Ir and NiAl, derived from measurements (three are those of functionals that match molecular beams, one of them RPBE), the mean absolute error was 0.41 eV (46% of the mean size) in rev-vdW-DF2, 0.50 (55%) in r²SCAN+rVV10, 0.35 (39%) in optB88-vdW and 0.16 (18%) in RPBE. On average rev-vdW-DF2 put the 7 from the gas 0.56 eV (77%) too low, the 5 splittings on the surface 0.29 eV (31%) too low and the 3 recombinations 0.28 eV (22%) too high. In rev-vdW-DF2, 29 differences between them of over 0.2 eV (0.87 on average) were 58% off, and 86% had the right sign. So rev-vdW-DF2 missed our pass mark (0.2 eV and 25%, with differences under 50% off and 85% right in sign). RPBE met it. Trends between faces are barely tested. No measured case had a halogen, a precursor or a large ligand, or was on Mo or a silicide.", "That check is of clean faces. Among spectators only two values were checked, water's binding among O on Ru and CO's barrier to burning among O on Rh (with 0.44 of a layer, against the measured 0.5), and the mean absolute error was 0.18 eV (20% of the mean size) in rev-vdW-DF2, 0.33 (37%) in r²SCAN+rVV10, 0.18 (21%) in optB88-vdW and 0.27 (30%) in RPBE. These are too few for a pass.", "A lower arrangement may exist. A fragment that is no step's reactant has seldom had such a start.", "Of 161 random states and tops on covered faces, a search twice as long from another seed found one lower by over 0.1 eV for 29 (18%), by 1.12 eV at most, and only a higher one for 25. It found one for 1 of the 2 that had none.", "In 14 random cases with no spin in the narrower cells, VASP's r²SCAN+rVV10 gave the saddles' heights over their two ends within 0.008 eV of this program's on average (1.0% of their mean size), and 0.04 eV at worst."], "outcome": "The top is a saddle that was converged on DFT's forces, with a negative curvature along its mode. DFT relaxations from its two sides gave the structures before and after it. Those could stop at 0.05 eV/Å, so either may be a shelf and no true minimum.", "top_above_the_reactants_eV": {"covered": {"rev-vdW-DF2": 1.09, "r²SCAN+rVV10": 1.28, "optB88-vdW": 1.08, "RPBE": 1.04, "range": "0.24 eV, 21% of their mean size (0.20 eV without RPBE)"}, "clean": {"rev-vdW-DF2": 0.59, "r²SCAN+rVV10": 0.55, "optB88-vdW": 0.63, "RPBE": 0.9}}, "top_above_the_free_molecule_eV": {"covered": {"rev-vdW-DF2": 0.57, "r²SCAN+rVV10": 0.42, "optB88-vdW": 0.6, "RPBE": 2.1, "range": "1.68 eV, 182% of their mean size (0.18 eV without RPBE)", "signs": "agree"}, "clean": {"rev-vdW-DF2": -0.25, "r²SCAN+rVV10": -0.47, "optB88-vdW": -0.23, "RPBE": 0.72}}, "top_above_the_products_eV": {"covered": {"rev-vdW-DF2": 1.26, "r²SCAN+rVV10": 1.44, "optB88-vdW": 1.21, "RPBE": 1.08, "range": "0.36 eV, 29% of their mean size (0.23 eV without RPBE)"}, "clean": {"rev-vdW-DF2": 1.2, "r²SCAN+rVV10": 1.31, "optB88-vdW": 1.19, "RPBE": 1.06}}, "reaction_energy_eV": {"covered": {"rev-vdW-DF2": -0.18, "r²SCAN+rVV10": -0.16, "optB88-vdW": -0.12, "RPBE": -0.04, "range": "0.14 eV, 112% of their mean size (0.06 eV without RPBE)", "signs": "agree"}, "clean": {"rev-vdW-DF2": -0.61, "r²SCAN+rVV10": -0.76, "optB88-vdW": -0.56, "RPBE": -0.15}}, "rise_of_the_top_from_the_clean_face_eV": {"rev-vdW-DF2": 0.82, "r²SCAN+rVV10": 0.88, "optB88-vdW": 0.83, "RPBE": 1.38, "range": "0.56 eV, 57% of their mean size (0.06 eV without RPBE)", "signs": "agree"}, "rates": {"about": "By transition-state theory, at kT/h over the highest in free energy of the top and the two sides, with no tunnelling, diffusion or count of equivalent paths. Where two fragments meet, a constant is per site, and is to be multiplied by both coverages. The adsorbate's atoms vibrate harmonically on a rigid slab, with imaginary modes and those under 50 cm⁻¹ raised to that, which understates the entropy of what is loosely bound. They leave out the layer's own vibrations and the entropy of its arrangements.", "°C": [200, 300, 400], "forward": {"rev-vdW-DF2_zero_point_change_to_the_top_eV": -0.05, "rev-vdW-DF2_prefactor_over_the_top_at_300_°C_per_s": "1.1e+13", "log10_rate_constant_per_s": {"rev-vdW-DF2": [1.9, 3.9, 5.3], "r²SCAN+rVV10": [-0.2, 2.2, 3.9], "optB88-vdW": [2.0, 3.9, 5.3], "RPBE": [2.4, 4.3, 5.6], "range": [2.6, 2.1, 1.7], "range_without_RPBE": [2.2, 1.7, 1.4]}}, "backward": {"rev-vdW-DF2_zero_point_change_to_the_top_eV": -0.02, "rev-vdW-DF2_prefactor_over_the_top_at_300_°C_per_s": "2.6e+13", "log10_rate_constant_per_s": {"rev-vdW-DF2": [0.1, 2.5, 4.1], "r²SCAN+rVV10": [-1.8, 0.9, 2.8], "optB88-vdW": [0.7, 3.0, 4.5], "RPBE": [2.1, 4.1, 5.5], "range": [3.9, 3.2, 2.7], "range_without_RPBE": [2.5, 2.1, 1.7]}}, "from_the_gas": {"about": "Of an ideal gas that is trapped at every collision, and then either leaves or takes this step, on 15 sites a nm². It assumes a free way to where the path begins, which may be a ready hole in the layer, so the real chance may be orders of magnitude lower.", "collisions_per_site_and_s_at_10_Pa": [12000.0, 11000.0, 10000.0], "log10_chance_per_collision_if_the_way_in_is_free": {"rev-vdW-DF2": [-10.6, -9.5, -8.6], "r²SCAN+rVV10": [-9.0, -8.1, -7.5], "optB88-vdW": [-10.9, -9.8, -8.9], "RPBE": [-26.9, -22.9, -20.1], "range": [17.9, 14.8, 12.6], "range_without_RPBE": [1.9, 1.7, 1.4]}}}, "in_rev-vdW-DF2": {"apart": {"HCOOH*": "O to 1 Ru (×2); C to 1 Ru", "CHOH*": "C to 2 Ru; O to 1 Ru", "O*": "O to 3 Ru"}, "along_the_path": {"before": {"eV_against_the_top_on_the_structures_mesh": -0.58, "parting_O1–C2_Å": 1.4, "bonded": "O to 2 Ru; C to 1 Ru"}, "top": {"eV_against_the_top_on_the_structures_mesh": 0.0, "parting_O1–C2_Å": 1.96, "bonded": "O to 2 Ru; C to 1 Ru"}, "after": {"eV_against_the_top_on_the_structures_mesh": -0.66, "parting_O1–C2_Å": 3.0, "bonded": "O to 3 Ru; C to 1 Ru"}}, "at_the_top": {"bonds_to_the_slab_Å": {"O1–Ru(s)": [2.04, 2.09], "C2–Ru(s)": [2.07]}, "own_bonds_Å": {"C2–H3": 1.1, "C2–O4": 1.34, "O4–H5": 0.99}, "bader_charge_e": -0.83, "bader_charges_e": {"O1": -0.85, "C2": 0.54, "H3": 0.05, "O4": -1.08, "H5": 0.52}, "work_function_eV": {"the_layer_alone": 4.04, "with_it": 4.33}, "wavenumbers_cm-1": "417i 104 160 253 259 354 461 484 607 943 1136 1157 1359 2981 3224", "to_the_nearest_spectators_Å": ["H3–H(l) 1.98", "H5–H(l) 2.08", "O1–C(l) 3.38"], "structure_Å": "O1 0.00 0.00 1.48; C2 1.58 -1.05 1.96; H3 2.01 -0.25 2.59; O4 1.03 -1.95 2.79; H5 0.61 -2.65 2.21; Ru(s) 0.92 0.91 -0.09; Ru(s) -0.38 -1.35 -0.06; Ru(s) 2.28 -1.40 0.05; H(l) 3.71 0.76 2.63; H(l) 2.17 -4.00 2.41; C(l) -3.09 -1.20 2.12"}}, "notes": ["In RPBE the reactant lies above the free molecule at this structure, so barriers and rates from that state mean little there."], "doubts": ["Some of these results are doubtful; see the notes after them."], "notes_on_the_results": {"doubts": ["In rev-vdW-DF2 3 of 4 starts of CHOH* didn't stay as they were. The lowest of those became COH* + H*, 0.78 eV below the given state, which may be short-lived.", "In rev-vdW-DF2 1 of 4 starts of CHOH* on the clean face didn't stay as they were. The lowest of those became COH* + H*, 0.90 eV below the given state, which may be short-lived."]}, "run_times": ["a search for a fragment's layers with the learned potential PET-MAD (124 atoms): 1,843 s on 16 vCPUs (AMD EPYC).", "anneals by molecular dynamics, and relaxations with a learned potential, and not DFT (94 atoms): 102 s on one shared H100.", "relaxations with a learned potential, and not DFT (94 atoms): 1 s on one shared H100.", "rev-vdW-DF2 relaxation of a slab in our DFT code, 4 runs (94 atoms): 94 to 155 s each on 16 vCPUs (AMD EPYC).", "rev-vdW-DF2 single point on a slab in our DFT code, with a search for lower electronic states, 4 runs (94 to 99 atoms): 39 to 414 s each on 16 vCPUs (AMD EPYC, Intel Xeon).", "a search for a fragment's poses with the learned potential PET-MAD (69 atoms): 489 s on 16 vCPUs (AMD EPYC).", "a search for a step's saddles with the learned potential PET-MAD, 2 runs (69 to 99 atoms): 1,040 to 1,108 s each on 16 vCPUs (AMD EPYC, Intel Xeon).", "a search for a fragment's poses among spectators with the learned potential PET-MAD (99 atoms): 680 s on 16 vCPUs (Intel Xeon).", "rev-vdW-DF2 search for a saddle and its ends in our DFT code, with the learned potential PET-MAD choosing the steps (99 atoms): 851 s on 16 vCPUs (Intel Xeon).", "r²SCAN+rVV10 single point on a slab in our DFT code, with a search for lower electronic states, 2 runs (94 to 99 atoms): 199 to 462 s each on 16 vCPUs (Intel Xeon).", "optB88-vdW single point on a slab in our DFT code, with a search for lower electronic states, 2 runs (94 to 99 atoms): 66 to 69 s each on 16 vCPUs (Intel Xeon).", "RPBE single point on a slab in our DFT code, with a search for lower electronic states, 2 runs (94 to 99 atoms): 52 to 63 s each on 16 vCPUs (Intel Xeon).", "rev-vdW-DF2 force constants of an adsorbate by finite differences in our DFT code (99 atoms): 731 s on 16 vCPUs (Intel Xeon)."]}